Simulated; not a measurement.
{"formula": "V3GeN", "space_group": "Cmcm", "property": "electric field gradients and quadrupole couplings", "method": {"name": "r²SCAN", "program": "dft", "known_error": "In our tests on 74 crystals, 83 quadrupole couplings of various elements lay typically 10% from the measured ones, and within 25% four times in five, though small ones can be far off."}, "notes": ["The gradients are for atoms at rest. Vzz is the tensor's principal value of largest size. A coupling is the size of eQVzz/h, for the isotope's tabulated quadrupole moment Q (Stone, IAEA, INDC(NDS)-0833, 2021). A site's number counts its element's sites in the structure's order."], "caution": "Some of these results are doubtful; see the notes after them.", "structure": {"cell": {"a": 3.031, "b": 10.037, "c": 7.709}, "sites": [["V", "4c", 0, 0.0358, 0.25], ["V", "8f", 0, 0.3734, 0.0459], ["Ge", "4c", 0, 0.742, 0.25], ["N", "4a", 0, 0, 0]], "relaxed_in": "r²SCAN", "starting_structure": "a calculated one from the Materials Project"}, "values": {"sites": {"V1": {"Vzz_1e21_V_per_m2": -7.04, "asymmetry": 0.8, "Vzz_axis": "along c (towards a neighbouring N)", "isotope": "51V", "quadrupole_coupling_size_MHz": 8.85, "highest_NQR_line_MHz": 1.77}, "V2": {"Vzz_1e21_V_per_m2": -1.24, "asymmetry": 0.15, "Vzz_axis": "at 61° to its shortest bond (to N)", "isotope": "51V", "quadrupole_coupling_size_MHz": 1.56, "highest_NQR_line_MHz": 0.334}, "Ge": {"Vzz_1e21_V_per_m2": 7.37, "asymmetry": 0.61, "isotope": "73Ge", "quadrupole_coupling_size_MHz": 34.9, "highest_NQR_line_MHz": 5.64}, "N": {"Vzz_1e21_V_per_m2": -1.21, "asymmetry": 0.54, "isotope": "14N", "quadrupole_coupling_size_MHz": 0.596, "highest_NQR_line_MHz": 0.528}}}, "ground_state": {"method": "r²SCAN", "program": "dft", "energy_above_hull_meV_per_atom": 15, "magnetic_order": "none"}, "notes_on_the_results": {"notes": ["By Löwdin's projections, V1's d orbitals hold 3.94 electrons, and dxy + dx²−y² − (dxz + dyz)/2 − dz² is +0.06, with z along the axis of Vzz; V2's d orbitals hold 3.98 electrons, and dxy + dx²−y² − (dxz + dyz)/2 − dz² is −0.10, with z along the axis of Vzz. These counts move charge from anions to cations, so they compare only between sites with like neighbours, and to about 0.03 electron. A positive imbalance makes Vzz more positive, but uneven p orbitals, which aren't counted, often outweigh it.", "At Ge and N, a coarser mesh of k-points may change the gradient by up to a quarter, or by 0.04 × 10²¹ V/m² where it is small.", "Where the asymmetry is near 1, Vzz's sign and axis say little."]}, "run_times": {"this_property": ["r²SCAN single point with electric field gradients, 2 runs (10 atoms): 12 s (1,800 k-points) and 28 s (3,456 k-points) on 16 vCPUs.", "r²SCAN single point (10 atoms, 800 k-points): 21 s on 4 vCPUs (AMD EPYC).", "Together these used 12 vCPU-minutes."]}}